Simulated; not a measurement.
{"formula": "Y3Ag3HfTe8", "space_group": "R-3m", "property": "relaxed structure and formation energy", "method": {"name": "r²SCAN+rVV10", "program": "dft"}, "notes": ["A learned potential took the relaxation's first steps, and DFT finished it. No distortion of lower symmetry was looked for, except any that an order of spins or orbitals brings, so the crystal may be unstable against one.", "The values with spin–orbit coupling rest on a further run, with no atom moved. All the others leave it out.", "The hull is built from a list of measured and predicted phases of these elements, in the same method. Most of those were relaxed by a learned potential and then loosely by DFT, which in a few left the potential's cell as it was.", "In our tests the cohesive energies of 22 transition metals missed by 0.4 eV per atom on average, and a compound carries its elements' errors in proportion.", "A label such as Te1 counts that element's sites, in the structure's order.", "Our list of phases has no other structure of this formula, so none was compared.", "r²SCAN+rVV10 puts Cu's and Ag's filled d levels too high, so such a compound's gap is typically 0.6 to 1.1 eV too narrow, and can close.", "With spin–orbit coupling a gap in r²SCAN+rVV10 is usually too narrow, so it needn't be nearer the real one than the gap without."], "values": {"formation_energy_eV_per_atom": -0.992, "energy_above_hull_meV_per_atom": 71, "cohesive_energy_eV_per_atom": 4.28, "band_gap_eV": 0.72, "gap_is_direct": false, "least_direct_gap_eV": 0.86, "density_g_per_cm3": 6.58, "volume_Å3_per_atom": 30.1, "magnetic_order": "none", "formation_energy_with_spin_orbit_eV_per_atom": -0.983, "band_gap_with_spin_orbit_eV": 0.46, "least_direct_gap_with_spin_orbit_eV": 0.6, "dimensions_of_bonding": 3, "is_polar": false, "nearest_neighbours_Å": {"Hf–Te": 2.93, "Ag–Te": 3.02, "Y–Te": 3.07}, "neighbours": {"Ag": "6 Te at 3.02 Å [AgTe₆ octahedron, angles 86 to 94°]", "Y": "6 Te at 3.07 Å [YTe₆ octahedron, angles 86 to 94°]", "Hf": "6 Te at 2.93 Å [HfTe₆ octahedron]", "Te1": "3 Ag at 3.02 Å and 3 Y at 3.07 Å", "Te2": "1 Hf at 2.93 Å, 2 Ag at 3.02 Å and 2 Y at 3.07 Å"}, "lowest_mixture_of_other_formulas": [{"formula": "Y2Te3", "space_group": "Fddd", "share_of_atoms": 0.5, "formation_energy_eV_per_atom": -1.685, "structure_is_from": "the Materials Project"}, {"formula": "Ag2Te", "space_group": "P2_1/c", "share_of_atoms": 0.3, "formation_energy_eV_per_atom": -0.081, "structure_is_from": "the Materials Project"}, {"formula": "HfTe2", "space_group": "P-3m1", "share_of_atoms": 0.2, "formation_energy_eV_per_atom": -0.981, "structure_is_from": "the Materials Project"}], "energy_above_that_mixture_meV_per_atom": 71}, "structure": {"cell": {"a": 8.614, "c": 21.08}, "sites": [["Ag", "9d", 0.5, 0, 0.5], ["Y", "9e", 0.5, 0, 0], ["Hf", "3a", 0, 0, 0], ["Te", "6c", 0, 0, 0.2477], ["Te", "18h", 0.1591, 0.8409, 0.0815]], "relaxed_in": "r²SCAN+rVV10", "before_relaxation": {"source": "a calculated one from the Alexandria database", "space_group": "R-3m", "cell": {"a": 8.666, "c": 21.434}, "sites": [["Ag", "9d", 0.5, 0, 0.5], ["Y", "9e", 0.5, 0, 0], ["Hf", "3a", 0, 0, 0], ["Te", "6c", 0, 0, 0.2479], ["Te", "18h", 0.1584, 0.8416, 0.0806]]}}, "notes_on_the_results": {"notes": ["Through its 6 Te, Ag shares edges with 4 Ag, 4 Y and 2 Hf, and corners with 6 Y. Through its 6 Te, Y shares edges with 4 Ag, 4 Y and 2 Hf, and corners with 6 Ag. Through its 6 Te, Hf shares edges with 6 Ag and 6 Y.", "The formation energy is relative to fcc Ag, hcp Y (ferromagnetic in r²SCAN+rVV10, unlike the real metal; the moments lower that metal by about 40 meV per Y atom), hcp Hf and trigonal Te.", "No moments survive from a start with parallel spins.", "The band gap is indirect, from the zone-boundary point k = (0, 0, 1.5) to Γ. The least direct gap lies at the zone-boundary point k = (0, 0, 1.5). Here k is in the reciprocal axes of the conventional cell."], "on_the_method": {"known_error": "On compounds with a large volume per atom in our tests, it missed measured formation enthalpies by 0.06 eV per atom and volumes by 1.7% on average. Its competing phases and elements may have used any of our builds. Put on one zero, their energies agreed within 0.13 meV per atom in nine of ten, but about one magnetic run in fifty ended in another state."}}, "run_times": {"relaxation_and_ground_state": ["The learned potential PET-MAD, first guess at the structure, which DFT may not use (15 atoms): 13 s on 4 vCPUs (AMD EPYC).", "r²SCAN+rVV10 single point, 3 runs (15 atoms): from 16 s (3×3×3 k-mesh) to 31 s (3×3×3 k-mesh, spin-polarised) on 4 vCPUs (Intel Xeon), summing to 76 s.", "r²SCAN+rVV10 single point (15 atoms, 128 k-points): 9 s on 16 vCPUs (AMD EPYC).", "r²SCAN+rVV10 relaxation (15 atoms, 50 k-points, 5 steps): 16 s on 16 vCPUs (Intel Xeon).", "r²SCAN+rVV10 single point with band energies, 2 runs (15 atoms, 4×4×4 k-mesh): 10 s (bands at 14 k-points) and 12 s (bands at 51 k-points) on 16 vCPUs (AMD EPYC).", "r²SCAN+rVV10+SOC single point with band energies, 2 runs (15 atoms, 3×3×3 k-mesh): 13 s (bands at 7 k-points) and 14 s (with a search for the band edges over many further k-points) on 16 vCPUs.", "Together these used 26 vCPU-minutes."]}}